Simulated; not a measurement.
{"material": "monolayer PdS₂ on PtTe₂", "family": "contacts to monolayer semiconductors", "design": {"channel": "PdS2", "contact": "PtTe2", "face": null}, "system": "monolayer PdS₂ on PtTe₂", "channel": "PdS₂", "contact": "PtTe₂", "contact_structure": "1T", "contact_face": "(0001)", "method": "One unstrained sheet on a slab of the contact, relaxed in r²SCAN+rVV10 by our DFT code, with 0.1 eV of Gaussian smearing, from a structure that the learned potential PET-MAD had chosen and relaxed. The free sheet's HSE06 band edges, with spin–orbit shifts from r²SCAN in VASP, are placed by the electrostatic potential at the sheet's innermost atoms. The values are the cells' weighted mean.", "check_against_measurements": {"summary": "Against published spectra of 18 monolayers on clean conductors (such as those of Bruix et al.), hole barriers were 0.20 eV off (root mean square, and 0.64 at worst), and the change from one channel to another 0.13 eV off, while three monolayer transistors' electron barriers (Xing et al. and Liu et al.) were 0.16 to 0.63 eV under the calculated ones. The change from one contact to another is much less sure: in those spectra it was 0.23 eV off, no better than predicting no change (0.20), and in devices, mostly of thicker flakes that were calculated as one sheet, it was 0.34 eV off against 0.42, a gain that rests on one laboratory's series, with only 5 of 14 large calculated changes measured at half their size or more. One more measured contact gave no result, as its relaxation didn't settle. A later comparison, with one spectrum each of MoSSe, WSSe, PtTe₂, phosphorene, arsenene and PbI₂ (such as that of Sakano et al.), was worse: their hole barriers were 0.38 eV off (0.73 for phosphorene), and a change of channel 0.41 eV, against 0.73 for predicting none. Beyond those, only the dichalcogenides of Mo and W, PtSe₂, InSe and GaSe were compared. The other properties, the metallic compounds and most of the other contacts weren't.", "properties": {"electron barrier": {"bar": "missed, with an error of 0.23 eV in a change of contact in spectra, against 0.20 for predicting no change, though it met the bar in devices and, over all the spectra, for a change of channel", "least_change_taken_as_resolved": "0.45 eV"}, "hole barrier": {"bar": "missed, with an error of 0.23 eV in a change of contact in spectra, against 0.20 for predicting no change, though it met the bar in devices and, over all the spectra, for a change of channel", "least_change_taken_as_resolved": "0.45 eV"}}, "failed": {"a barrier's change between two contacts, against spectra": "an error in a change of 0.23 eV, against a bar of 0.40 and 0.20 for predicting no change, though it beat that against devices"}}, "limits": "This is an ideal, clean and static contact to an undoped sheet, unlike a metal that is evaporated straight onto one. The free sheet's edges are moved rigidly, which leaves out the contact's screening of the gap and the mixing of their states. Barriers read from transistors can be far lower. Only pure Fe, Co and Ni have spin, and no charge density wave is looked for, though a contact's free top layer can relax into one. The sheet can shift one thin slab's work function by up to about 0.3 eV.", "definitions": "The electron barrier is the sheet's conduction edge less the Fermi level, and the hole barrier the Fermi level less its valence edge. The spacing is between the two facing planes of atoms. The work of separation parts the two without letting either relax.", "free_sheet": {"structure": "pentagonal", "lattice_A": [5.407, 5.526], "ionisation_energy_eV": 6.224, "electron_affinity_eV": 3.987}, "values": {"electron_barrier_eV": 0.488, "hole_barrier_eV": 1.749, "work_function_of_slab_underside_eV": 4.387, "vacuum_level_change_on_adding_sheet_eV": 0.116, "rigid_work_of_separation_J_per_m2": 0.296, "spacing_between_outer_planes_A": 3.175}, "cells": [{"contact_thickness": "2 layers", "contact_strains": [0.015, -0.0289], "area_A2": 209.16, "weight": 1, "values": {"electron_barrier_eV": 0.488, "hole_barrier_eV": 1.749, "work_function_of_slab_underside_eV": 4.387, "vacuum_level_change_on_adding_sheet_eV": 0.116, "rigid_work_of_separation_J_per_m2": 0.296, "spacing_between_outer_planes_A": 3.175}, "largest_force_eV_per_A": 0.005, "structure_from_learned_potential": {"cell_A": [[5.407, 11.052, 0.0], [-16.221, 5.526, 0.0], [0.0, 0.0, 26.983]], "symbols": ["S", "S", "Pd", "Pd", "S", "S", "S", "S", "Pd", "Pd", "S", "S", "S", "S", "Pd", "Pd", "S", "S", "S", "S", "Pd", "Pd", "S", "S", "S", "S", "Pd", "Pd", "S", "S", "S", "S", "Pd", "Pd", "S", "S", "S", "S", "Pd", "Pd", "S", "S", "Te", "Te", "Te", "Te", "Te", "Te", "Te", "Te", "Te", "Te", "Te", "Te", "Te", "Te", "Te", "Pt", "Pt", "Pt", "Pt", "Pt", "Pt", "Pt", "Pt", "Pt", "Pt", "Pt", "Pt", "Pt", "Pt", "Pt", "Te", "Te", "Te", "Te", "Te", "Te", "Te", "Te", "Te", "Te", "Te", "Te", "Te", "Te", "Te", "Te", "Te", "Te", "Te", "Te", "Te", "Te", "Te", "Te", "Te", "Te", "Te", "Te", "Te", "Te", "Pt", "Pt", "Pt", "Pt", "Pt", "Pt", "Pt", "Pt", "Pt", "Pt", "Pt", "Pt", "Pt", "Pt", "Pt", "Te", "Te", "Te", "Te", "Te", "Te", "Te", "Te", "Te", "Te", "Te", "Te", "Te", "Te", "Te"], "positions_A": [[-14.943, 18.094, 19.904], [-13.351, 20.863, 19.76], [-12.815, 18.68, 19.163], [-10.124, 21.433, 19.064], [-12.269, 22.057, 18.428], [-10.681, 19.26, 18.473], [-14.958, 23.613, 19.717], [-13.354, 26.348, 19.804], [-12.802, 24.218, 19.088], [-10.087, 26.983, 19.248], [-12.219, 27.601, 18.588], [-10.631, 24.85, 18.556], [-9.58, 18.087, 19.8], [-7.98, 20.826, 19.739], [-7.418, 18.66, 19.149], [-4.72, 21.424, 19.12], [-6.866, 22.045, 18.47], [-5.256, 19.245, 18.506], [-9.561, 23.564, 19.793], [-7.948, 26.34, 19.894], [-7.416, 24.195, 19.162], [-4.721, 26.965, 19.212], [-6.88, 27.551, 18.577], [-5.264, 24.812, 18.558], [-4.098, 12.53, 19.954], [-2.504, 15.336, 19.838], [-1.978, 13.166, 19.21], [0.715, 15.924, 19.094], [-1.444, 16.52, 18.487], [0.186, 13.734, 18.557], [-4.132, 18.087, 19.829], [-2.58, 20.817, 19.814], [-1.994, 18.688, 19.112], [0.714, 21.462, 19.208], [-1.446, 22.102, 18.641], [0.146, 19.338, 18.474], [-4.2, 23.568, 19.844], [-2.601, 26.364, 19.983], [-2.028, 24.213, 19.332], [0.715, 26.967, 19.28], [-1.459, 27.521, 18.678], [0.139, 24.808, 18.763], [-0.118, 0.089, 15.449], [1.678, 3.761, 15.424], [-2.322, 3.367, 15.463], [-6.333, 3.008, 15.406], [3.456, 7.448, 15.451], [-0.544, 7.024, 15.422], [-4.5, 6.653, 15.399], [-8.464, 6.332, 15.374], [-12.382, 6.003, 15.368], [1.269, 10.745, 15.504], [-2.745, 10.343, 15.416], [-6.646, 9.972, 15.363], [-10.586, 9.664, 15.371], [-4.848, 13.701, 15.368], [-8.772, 13.334, 15.432], [-0.233, 2.4, 14.05], [1.568, 6.087, 14.044], [-2.411, 5.672, 14.019], [-6.393, 5.308, 13.991], [3.364, 9.78, 14.09], [-0.615, 9.376, 14.076], [-4.584, 8.977, 13.979], [-8.543, 8.643, 13.961], [-12.488, 8.31, 13.981], [-4.222, 2.003, 14.072], [-2.785, 12.674, 14.0], [-6.734, 12.324, 13.996], [-10.691, 11.998, 14.03], [-10.341, 4.966, 13.964], [-8.881, 15.667, 14.029], [-2.139, 1.038, 12.699], [-0.315, 4.712, 12.659], [-4.303, 4.302, 12.652], [-8.271, 3.938, 12.609], [1.476, 8.426, 12.7], [-2.475, 8.002, 12.651], [-6.474, 7.622, 12.594], [-10.435, 7.291, 12.588], [-14.396, 6.934, 12.646], [-0.684, 11.68, 12.674], [-4.667, 11.307, 12.617], [-8.638, 10.99, 12.62], [-12.582, 10.653, 12.641], [-6.837, 14.646, 12.621], [-10.798, 14.328, 12.675], [0.0, 0.0, 9.79], [1.802, 3.684, 9.79], [-2.163, 3.316, 9.79], [-6.128, 2.947, 9.79], [3.605, 7.368, 9.79], [-0.36, 7.0, 9.79], [-4.326, 6.631, 9.79], [-8.291, 6.263, 9.79], [-12.256, 5.894, 9.79], [1.442, 10.684, 9.79], [-2.523, 10.315, 9.79], [-6.488, 9.947, 9.79], [-10.454, 9.578, 9.79], [-4.686, 13.631, 9.79], [-8.651, 13.263, 9.79], [-0.12, 2.333, 8.403], [1.682, 6.017, 8.403], [-2.283, 5.649, 8.403], [-6.248, 5.28, 8.403], [3.484, 9.701, 8.403], [-0.481, 9.333, 8.403], [-4.446, 8.964, 8.403], [-8.411, 8.596, 8.403], [-12.376, 8.228, 8.403], [-4.085, 1.965, 8.403], [-2.643, 12.649, 8.403], [-6.608, 12.28, 8.403], [-10.574, 11.912, 8.403], [-10.213, 4.912, 8.403], [-8.771, 15.596, 8.403], [-2.043, 0.982, 7.0], [-0.24, 4.666, 7.0], [-4.205, 4.298, 7.0], [-8.171, 3.93, 7.0], [1.562, 8.35, 7.0], [-2.403, 7.982, 7.0], [-6.368, 7.614, 7.0], [-10.333, 7.245, 7.0], [-14.298, 6.877, 7.0], [-0.601, 11.666, 7.0], [-4.566, 11.298, 7.0], [-8.531, 10.929, 7.0], [-12.496, 10.561, 7.0], [-6.729, 14.613, 7.0], [-10.694, 14.245, 7.0]]}, "structure_after_dft": {"cell_A": [[5.407, 11.052, 0.0], [-16.221, 5.526, 0.0], [0.0, 0.0, 26.983]], "symbols": ["S", "S", "Pd", "Pd", "S", "S", "S", "S", "Pd", "Pd", "S", "S", "S", "S", "Pd", "Pd", "S", "S", "S", "S", "Pd", "Pd", "S", "S", "S", "S", "Pd", "Pd", "S", "S", "S", "S", "Pd", "Pd", "S", "S", "S", "S", "Pd", "Pd", "S", "S", "Te", "Te", "Te", "Te", "Te", "Te", "Te", "Te", "Te", "Te", "Te", "Te", "Te", "Te", "Te", "Pt", "Pt", "Pt", "Pt", "Pt", "Pt", "Pt", "Pt", "Pt", "Pt", "Pt", "Pt", "Pt", "Pt", "Pt", "Te", "Te", "Te", "Te", "Te", "Te", "Te", "Te", "Te", "Te", "Te", "Te", "Te", "Te", "Te", "Te", "Te", "Te", "Te", "Te", "Te", "Te", "Te", "Te", "Te", "Te", "Te", "Te", "Te", "Te", "Pt", "Pt", "Pt", "Pt", "Pt", "Pt", "Pt", "Pt", "Pt", "Pt", "Pt", "Pt", "Pt", "Pt", "Pt", "Te", "Te", "Te", "Te", "Te", "Te", "Te", "Te", "Te", "Te", "Te", "Te", "Te", "Te", "Te"], "positions_A": [[-14.925, 18.095, 19.805], [-13.342, 20.866, 19.602], [-12.813, 18.679, 19.024], [-10.12, 21.436, 18.892], [-12.269, 22.057, 18.236], [-10.674, 19.247, 18.328], [-14.943, 23.613, 19.572], [-13.349, 26.334, 19.669], [-12.801, 24.22, 18.911], [-10.078, 26.992, 19.128], [-12.213, 27.62, 18.474], [-10.628, 24.872, 18.385], [-9.589, 18.103, 19.714], [-7.995, 20.834, 19.628], [-7.422, 18.667, 19.081], [-4.71, 21.428, 19.05], [-6.85, 22.046, 18.36], [-5.253, 19.244, 18.443], [-9.573, 23.565, 19.627], [-7.953, 26.331, 19.793], [-7.42, 24.199, 19.038], [-4.714, 26.971, 19.137], [-6.872, 27.544, 18.461], [-5.249, 24.82, 18.484], [-4.085, 12.513, 19.892], [-2.491, 15.336, 19.785], [-1.978, 13.17, 19.135], [0.72, 15.928, 18.965], [-1.452, 16.523, 18.4], [0.181, 13.735, 18.453], [-4.12, 18.094, 19.785], [-2.577, 20.817, 19.756], [-1.996, 18.695, 19.032], [0.718, 21.467, 19.1], [-1.45, 22.124, 18.579], [0.13, 19.352, 18.35], [-4.207, 23.564, 19.797], [-2.616, 26.371, 19.96], [-2.033, 24.224, 19.304], [0.728, 26.976, 19.255], [-1.449, 27.521, 18.65], [0.129, 24.825, 18.732], [-0.098, 0.059, 15.301], [1.697, 3.744, 15.289], [-2.311, 3.349, 15.326], [-6.321, 2.999, 15.267], [3.46, 7.439, 15.31], [-0.522, 7.012, 15.274], [-4.47, 6.641, 15.277], [-8.462, 6.314, 15.248], [-12.38, 5.971, 15.234], [1.29, 10.737, 15.35], [-2.727, 10.331, 15.28], [-6.632, 9.956, 15.236], [-10.576, 9.642, 15.245], [-4.829, 13.672, 15.232], [-8.752, 13.305, 15.292], [-0.223, 2.377, 13.912], [1.576, 6.064, 13.893], [-2.399, 5.658, 13.881], [-6.379, 5.306, 13.864], [3.372, 9.759, 13.929], [-0.602, 9.363, 13.924], [-4.568, 8.966, 13.849], [-8.532, 8.627, 13.832], [-12.48, 8.284, 13.846], [-4.21, 1.995, 13.922], [-2.77, 12.664, 13.854], [-6.72, 12.302, 13.851], [-10.684, 11.971, 13.891], [-10.331, 4.946, 13.83], [-8.871, 15.636, 13.875], [-2.132, 1.023, 12.574], [-0.316, 4.69, 12.539], [-4.3, 4.301, 12.536], [-8.26, 3.939, 12.497], [1.478, 8.402, 12.567], [-2.475, 7.988, 12.532], [-6.463, 7.618, 12.491], [-10.427, 7.275, 12.48], [-14.39, 6.916, 12.527], [-0.678, 11.672, 12.549], [-4.657, 11.294, 12.497], [-8.633, 10.968, 12.508], [-12.577, 10.623, 12.523], [-6.822, 14.629, 12.5], [-10.791, 14.296, 12.55], [0.0, 0.0, 9.916], [1.802, 3.684, 9.916], [-2.163, 3.316, 9.916], [-6.128, 2.947, 9.916], [3.605, 7.368, 9.916], [-0.36, 7.0, 9.916], [-4.326, 6.631, 9.916], [-8.291, 6.263, 9.916], [-12.256, 5.894, 9.916], [1.442, 10.684, 9.916], [-2.523, 10.315, 9.916], [-6.488, 9.947, 9.916], [-10.454, 9.578, 9.916], [-4.686, 13.631, 9.916], [-8.651, 13.263, 9.916], [-0.12, 2.333, 8.561], [1.682, 6.017, 8.561], [-2.283, 5.649, 8.561], [-6.248, 5.28, 8.561], [3.484, 9.701, 8.561], [-0.481, 9.333, 8.561], [-4.446, 8.964, 8.561], [-8.411, 8.596, 8.561], [-12.376, 8.228, 8.561], [-4.085, 1.965, 8.561], [-2.643, 12.649, 8.561], [-6.608, 12.28, 8.561], [-10.574, 11.912, 8.561], [-10.213, 4.912, 8.561], [-8.771, 15.596, 8.561], [-2.043, 0.982, 7.158], [-0.24, 4.666, 7.158], [-4.205, 4.298, 7.158], [-8.171, 3.93, 7.158], [1.562, 8.35, 7.158], [-2.403, 7.982, 7.158], [-6.368, 7.614, 7.158], [-10.333, 7.245, 7.158], [-14.298, 6.877, 7.158], [-0.601, 11.666, 7.158], [-4.566, 11.298, 7.158], [-8.531, 10.929, 7.158], [-12.496, 10.561, 7.158], [-6.729, 14.613, 7.158], [-10.694, 14.245, 7.158]]}}], "notes_on_the_results": {"notes": ["the contact's top layer has distorted, by up to 0.07 Å, as in a charge density wave that fits this cell or by the sheet's pull, while the slab's bottom was held flat, so the barriers and the step in the vacuum level include any change that this makes in the contact"]}, "run_times": ["starting structure from the learned potential PET-MAD (132 atoms): 53 s on 16 vCPUs (AMD EPYC).", "r²SCAN+rVV10 relaxation in our DFT code (132 atoms): 2,078 s on 60 vCPUs (AMD EPYC).", "r²SCAN+rVV10 single point in our DFT code (132 atoms): 217 s on 60 vCPUs (AMD EPYC).", "r²SCAN+rVV10 single points on the whole and its two parts in our DFT code (132 atoms): 530 s on 60 vCPUs (AMD EPYC)."]}